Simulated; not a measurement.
{"formula": "Mg4Co2In5", "space_group": "P2/m", "property": "altermagnetism and spin splitting", "method": {"name": "r²SCAN", "program": "dft", "known_error": "Its classing of a given order agreed with a second analysis for all 137 antiferromagnets in our tests, so it is as sure as the calculated order and structure."}, "notes": ["The remaining notes are on the crystal's structure and ground state.", "r²SCAN puts the magnetic metals Cr, Fe and Co too low in energy beside many of their compounds, so one that has been made can seem unstable, most of all where that element is among its competing phases.", "r²SCAN can give a metal moments that are too large, or that the real one lacks, and can choose the wrong order."], "structure": {"cell": {"a": 7.547, "b": 3.205, "c": 9.232, "beta": 94.18}, "sites": [["Mg", "2m", 0.2816, 0, 0.5658], ["Mg", "2m", 0.3126, 0, 0.1542], ["Co", "2n", 0.4376, 0.5, 0.3833], ["In", "1b", 0, 0.5, 0], ["In", "2n", 0.0567, 0.5, 0.333], ["In", "2n", 0.3498, 0.5, 0.8513]], "relaxed_in": "r²SCAN", "starting_structure": "a calculated one from the Alexandria database"}, "values": {"is_altermagnet": false, "largest_spin_moment_within_a_sphere_μB": 1.61}, "ground_state": {"method": "r²SCAN", "program": "dft", "energy_above_hull_meV_per_atom": 98, "magnetic_order": "antiferromagnetic"}, "notes_on_the_results": {"notes": ["In the calculated order, spins are parallel out to 7.10 Å, and opposed in all of the Co–Co pairs at 7.21 Å and in none at 7.55 Å. The real crystal's pattern can be another.", "It isn't an altermagnet, since a translation takes one spin's atoms to the other's, which makes the two spins' bands the same at every k-point. None of the orders that were searched is one."]}}